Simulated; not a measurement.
{"formula": "PbCN2", "space_group": "Pnma", "property": "orbital make-up of the electronic states", "method": {"name": "r²SCAN+rVV10, with Löwdin's projections of the states", "program": "our DFT code", "known_error": "In our tests on 61 crystals, our DFT code and VASP agreed within 0.05 eV on a centre and 1 point on a share nine times in ten, but another choice of orbitals often changes a share by 10 to 60% of itself, and typically moves a centre by 0.1 eV, or by 0.3 for an early metal's d and 0.7 for a metal's p."}, "notes": ["Our DFT code projects the states on free atoms' orbitals, made orthogonal by Löwdin's method, and our own script averages over energy, so counts and shares are approximate.", "A shell's centre is the mean energy of the middle 80% of its filled states, over all its element's atoms, and its marks are the means around their 10% and 90% points. Its count includes its share of the bonds, so a formally empty shell has one too.", "What a shell has below the lowest energy that is counted, as in the 2s bands of N, O and F, is left out, so its count can be short.", "Energies are from the valence-band top, and states are counted down to −12 eV, or −17 for Pb 6s. A shell may have gaps between its marks, so its centre is a mean and needn't be a level. Weight in a distant band can pull a mark far out, and the centre too.", "The shares of the highest filled and the lowest empty state are means over any states that are degenerate with them. Those within 0.3 eV can differ, since a flatter band nearby can outweigh that state.", "The rest of the states lies in shells that aren't named, such as most elements' outer s, or in no orbital, as between the atoms.", "These states are calculated without spin–orbit coupling, which would split Pb 6p.", "The remaining notes are on the crystal's structure and ground state.", "With spin–orbit coupling a gap in r²SCAN+rVV10 is usually too narrow, so it needn't be nearer the real one than the gap without."], "caution": "The crystal's structure or ground state is in some doubt; see the notes after the results.", "values": {"filled_shells": {"Pb 6s": {"electrons_per_atom": 1.8, "centre_eV": -6.3, "lower_mark_eV": -9.1, "upper_mark_eV": -1.5}, "Pb 6p": {"electrons_per_atom": 1.1, "centre_eV": -3.97, "lower_mark_eV": -7.4, "upper_mark_eV": -0.9}, "C 2p": {"electrons_per_atom": 1.9, "centre_eV": -4.98, "lower_mark_eV": -6.5, "upper_mark_eV": -3.6}, "N 2p": {"electrons_per_atom": 3.9, "centre_eV": -3.62, "lower_mark_eV": -7.2, "upper_mark_eV": -0.7}}, "shares_within_0.3_eV_of_the_valence_band_top_percent": {"N 2p": 76, "Pb 6s": 14, "Pb 6p": 6, "C 2p": 1, "the rest": 3}, "shares_within_0.3_eV_of_the_conduction_band_bottom_percent": {"Pb 6p": 68, "C 2p": 9, "N 2p": 5, "Pb 6s": 4, "the rest": 14}, "shares_of_the_highest_filled_state_percent": {"N 2p": 72, "Pb 6s": 18, "Pb 6p": 6, "the rest": 3}, "shares_of_the_lowest_empty_state_percent": {"Pb 6p": 68, "C 2p": 9, "Pb 6s": 5, "N 2p": 5, "the rest": 14}}, "structure": {"cell": {"a": 5.535, "b": 3.83, "c": 11.714}, "sites": [["Pb", "4c", 0.1097, 0.25, 0.1378], ["C", "4c", 0.3814, 0.25, 0.9005], ["N", "4c", 0.0812, 0.25, 0.6425], ["N", "4c", 0.1723, 0.25, 0.9392]], "relaxed_in": "r²SCAN+rVV10", "starting_structure": "a calculated one from the Materials Project"}, "ground_state": {"method": "r²SCAN+rVV10", "program": "our DFT code", "energy_above_hull_meV_per_atom": 53, "magnetic_order": "none"}, "notes_on_the_results": {"notes": ["The remaining notes are on the crystal's structure and ground state.", "Spin–orbit coupling narrows the gap in r²SCAN+rVV10 little, if at all. In our tests on such compounds of Pb, Bi or Po, that gap was typically 20 to 30% narrower than HSE06's, which may itself be too wide."]}, "run_times": {"this_property": ["Our DFT code, r²SCAN+rVV10 single point with density of states (16 atoms, 105 k-points, 750-point k-mesh for the density of states): 21 s on 16 vCPUs (AMD EPYC)."]}}